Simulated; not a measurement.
{"formula": "V13Fe3", "space_group": "Amm2", "property": "magnetic ground state among collinear orders", "method": {"name": "r²SCAN", "program": "dft", "known_error": "On metals of V to Ni other than oxides and halides in our tests, it told rightly whether a magnet has a net moment or is an antiferromagnet in 82 of 96, made strong magnets' net moments 14% too large on average, and gave moments to 13 of 22 that have no magnetic order. Its competing phases and elements may have used any of our builds. Put on one zero, their energies agreed within 0.13 meV per atom in nine of ten, but about one magnetic run in fifty ended in another state."}, "notes": ["The moments are spins alone, and a site's is that within a sphere whose radius is about 0.4 of its atom's shortest bond.", "A label such as V1 counts that element's sites, in the structure's order.", "Moments that are too large can reverse the polarisation's sign, as they do in iron.", "r²SCAN puts the magnetic metals Cr, Fe and Co too low in energy beside many of their compounds, so one that has been made can seem unstable, most of all where that element is among its competing phases.", "In our tests r²SCAN made most magnetic metals' net moments too large, a few by over half. A weak moment can be several times too large, and even a large one may not be real."], "caution": "Some of these results are doubtful; see the notes after them.", "structure": {"cell": {"a": 8.379, "b": 5.893, "c": 8.224}, "sites": [["V", "2a", 0, 0, 0.0014], ["V", "2a", 0, 0, 0.4932], ["V", "2b", 0.5, 0, 0], ["V", "4c", 0.2497, 0, 0.2458], ["V", "4d", 0, 0.2475, 0.7464], ["V", "4e", 0.5, 0.247, 0.7471], ["V", "8f", 0.254, 0.2488, 0.4975], ["Fe", "2b", 0.5, 0, 0.4969], ["Fe", "4c", 0.2521, 0, 0.7473]], "relaxed_in": "r²SCAN", "starting_structure": "a guess, made by putting other elements into another crystal's structure, and relaxing or resizing it with learned potentials"}, "values": {"magnetic_order": "ferrimagnetic", "kind_of_order_is_decided_in_this_method": true, "net_moment_μB_per_formula_unit": 1.06, "magnetisation_T": 0.061, "site_moments_μB": {"V1": 0.14, "V2": -0.04, "V3": -0.52, "V4": -0.19, "V5": 0.38, "V6": 0.82, "V7": 0.68, "Fe1": -1.56, "Fe2": -1.52}, "spin_polarisation_at_fermi_level_percent": -20, "list_of_orders": [{"order": "the ground state's order (spins opposed in all of the Fe1–V6 pairs at 2.52 Å)", "energy_meV_per_magnetic_atom": 0}, {"order": "no moments", "energy_meV_per_magnetic_atom": 19.5}]}, "ground_state": {"method": "r²SCAN", "program": "dft", "energy_above_hull_meV_per_atom": 19}, "notes_on_the_results": {"notes": ["By their coarse meshes of k-points, the list's energies can be several meV off.", "The polarisation is averaged over about 0.1 eV, and is negative since it favours the minority spin.", "Spins are opposed in all of the Fe1–V6 pairs at 2.52 Å and in all of the V3–V6 pairs at 2.52 Å.", "This is the lowest state found from 22 collinear starts. The list's distances and energies, per magnetic atom, are from rougher runs with fewer k-points, on the structure relaxed from parallel spins. Some spins of a parallel start turned over by themselves, so there is no relaxed parallel state to compare with. The atoms that count as magnetic here are 54% of the V and all of the Fe."]}}